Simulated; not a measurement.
{"formula": "V9O17", "space_group": "P-1", "property": "effective masses", "method": {"name": "HSE06 without spin–orbit coupling or phonons, as the bare bands' conductivity masses, averaged over each edge's carriers at 300 K", "program": "dft", "known_error": "We have no test on magnets or on bands so narrow or on so narrow a gap, and in our tests on 15 crystals without moments and with gaps over 1 eV, HSE06's electron masses were typically 10% from the measured ones, while holes' are less sure."}, "notes": ["Those differ slightly, which adds to the error of any difference between the runs, and can by itself fail a check.", "HSE06 can hold up moments and open a false gap in a compound that is really a metal, as many with one d electron or a mixed valence are.", "Coordinates of k are in the reciprocal axes of the conventional cell.", "The remaining notes are on the crystal's structure and ground state.", "In our tests on oxides, the gap in r²SCAN with a U missed measured ones by 0.5 eV on average, and was about as often too wide as too narrow.", "r²SCAN+U can choose the wrong magnetic order, or give one to a crystal that really has none."], "caution": "Some of these results are doubtful; see the notes after them.", "structure": {"cell": {"a": 5.438, "b": 6.946, "c": 14.538, "alpha": 95.64, "beta": 89.9, "gamma": 107.31}, "sites": [["V", "1a", 0, 0, 0], ["V", "1c", 0, 0.5, 0], ["V", "2i", 0.1487, 0.3924, 0.7755], ["V", "2i", 0.149, 0.8928, 0.7753], ["V", "2i", 0.2718, 0.9038, 0.3339], ["V", "2i", 0.2721, 0.4173, 0.3437], ["V", "2i", 0.302, 0.8059, 0.5467], ["V", "2i", 0.2913, 0.3028, 0.542], ["V", "2i", 0.4252, 0.7995, 0.1075], ["V", "2i", 0.4159, 0.3022, 0.1198], ["O", "2i", 0.0348, 0.816, 0.4579], ["O", "2i", 0.0607, 0.6374, 0.1263], ["O", "2i", 0.0434, 0.1066, 0.7262], ["O", "2i", 0.1057, 0.7582, 0.6384], ["O", "2i", 0.1227, 0.2927, 0.0357], ["O", "2i", 0.1348, 0.6185, 0.3071], ["O", "2i", 0.2077, 0.2719, 0.2198], ["O", "2i", 0.2201, 0.0294, 0.8981], ["O", "2i", 0.3017, 0.546, 0.4815], ["O", "2i", 0.2842, 0.6793, 0.8041], ["O", "2i", 0.2966, 0.0116, 0.0813], ["O", "2i", 0.3551, 0.1878, 0.4054], ["O", "2i", 0.3592, 0.6672, 0.9885], ["O", "2i", 0.3741, 0.4377, 0.6605], ["O", "2i", 0.4616, 0.1037, 0.5716], ["O", "2i", 0.456, 0.398, 0.846], ["O", "2i", 0.4788, 0.9468, 0.2444]], "relaxed_in": "r²SCAN+U (U = 1 eV on V)", "starting_structure": "a calculated one from the Materials Project"}, "values": {"electron_mass_mₑ": null, "hole_mass_mₑ": 6.2, "hole_mass_in_the_lightest_direction_mₑ": 2.6, "hole_mass_in_the_heaviest_direction_mₑ": "over 50", "hole_density_of_states_mass_mₑ": 4.4, "effective_density_of_valence_states_at_300_K_per_cm3": 2.3e+20}, "ground_state": {"method": "r²SCAN+U", "program": "dft", "energy_above_hull_meV_per_atom": 3, "magnetic_order": "ferromagnetic", "kind_of_order_is_decided_in_this_method": false}, "notes_on_the_results": {"notes": ["Electrons at 300 K, from the DFT code's levels in HSE06, without spin–orbit coupling, which isn't set up here for magnets. The sums are on a k-mesh of 2,112 points, which is filled where there are carriers. HSE06's levels were found at 2,282 distinct points, and give a gap of 0.88 eV. Of the electrons, 56% lie in one valley at the zone-boundary point k = (0, 0, 0.5) and 44% in one valley at the zone-boundary point k = (0.5, 0, −0.5), 0.02 eV further from the gap.", "Over all their valleys, the conductivity mass is 1.11 mₑ at 19° from b, 2.41 at 19° from the normal to the bc plane and 990 normal to the ab plane, with a harmonic mean of 2.28. The density-of-states mass is 2.29 mₑ, and so the complexity factor is 1.0, which is that mass over the conductivity mass's harmonic mean in all three directions, both unrounded, to the power 3/2. Among the calculated states within 0.1 eV of the edge and the valleys within 0.2 eV, the next band of its spin lies at least 0.03 eV higher at the same wavevector.", "A mass over 50 mₑ is only rough.", "HSE06 can misplace one valley against another by 0.1 eV. The assured values, the least that are left with any one moved that far, though none beyond 0.2 eV is moved towards the edge, are 1.57 mₑ for the density-of-states mass and 0.6 for the complexity factor. With such a move either way, of the farther valleys too, or with none, the conductivity mass is estimated at 0.97 to 1.11 mₑ in whichever direction is then lightest, and 500 to over 1000 in the heaviest.", "The electrons' edge is of the majority spin. The density-of-states mass is that of one band with both spins which would hold as many carriers. The masses are averaged over any magnetic domains, with the moments held in their order, which a real crystal may have lost at 300 K.", "The electrons' figures aren't settled, and so give no value, since between the two densest k-meshes that were run, the masses differ by up to 28%, and the complexity factors by up to 21%.", "Holes at 300 K, from the DFT code's levels in HSE06, without spin–orbit coupling, which isn't set up here for magnets. The sums are on a k-mesh of 384 points, which is filled where there are carriers. HSE06's levels were found at 272 distinct points, and give a gap of 0.88 eV. The holes lie in one valley that takes in k = (0.32, −0.47, 0.26) and the points equivalent to it.", "Over all their valleys, the conductivity mass is 2.64 mₑ at 4° from b, 10.8 at 5° from the normal to the bc plane and 71 normal to the ab plane, with a harmonic mean of 6.17. The density-of-states mass is 4.44 mₑ, and so the complexity factor is 0.6, which is that mass over the conductivity mass's harmonic mean in all three directions, both unrounded, to the power 3/2. Among the calculated states within 0.1 eV of the edge, the next band of its spin lies at least 0.12 eV lower at the same wavevector.", "The holes' edge is of the majority spin. The density-of-states mass is that of one band with both spins which would hold as many carriers. The masses are averaged over any magnetic domains, with the moments held in their order, which a real crystal may have lost at 300 K.", "Real carriers in bands so narrow often hop as small polarons, which are left out.", "The remaining notes are on the crystal's structure and ground state.", "The magnetic order is undecided, since the lowest states are too close to rank with confidence."]}, "run_times": {"this_property": ["HSE06 single point with band energies, 326 runs (52 atoms, 18 k-points, spin-polarised): from 2.4 min to 4.6 min (both of those: bands at 8 k-points) on 32 vCPUs, summing to 19 h.", "PBEsol+U single point, 2 runs (52 atoms, 6 k-points, spin-polarised): 20 to 44 s each on 4 vCPUs (AMD EPYC).", "PBEsol+U search for the lowest filling of the orbitals (52 atoms, 6 k-points, spin-polarised, light settings): 5.4 min on 16 vCPUs (AMD EPYC).", "HSE06 single point with band energies (52 atoms, 18 k-points, bands at 2 k-points, spin-polarised): 14 min on 32 vCPUs (AMD EPYC).", "Together these used 607 vCPU-hours."]}}